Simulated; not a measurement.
{"formula": "Ba6AgIn2N", "space_group": "P2_1/c", "property": "orbital make-up of the electronic states", "method": {"name": "r²SCAN, with Löwdin's projections of the states", "program": "our DFT code", "known_error": "In our tests on 61 crystals, our DFT code and VASP agreed within 0.05 eV on a centre and 1 point on a share nine times in ten, but another choice of orbitals often changes a share by 10 to 60% of itself, and typically moves a centre by 0.1 eV, or by 0.3 for an early metal's d and 0.7 for a metal's p."}, "notes": ["Our DFT code projects the states on free atoms' orbitals, made orthogonal by Löwdin's method, and our own script averages over energy, so counts and shares are approximate.", "A shell's centre is the mean energy of the middle 80% of its filled states, over all its element's atoms, and its marks are the means around their 10% and 90% points. Its count includes its share of the bonds, so a formally empty shell has one too.", "What a shell has below the lowest energy that is counted, as in the 2s bands of N, O and F, is left out, so its count can be short.", "Energies are from the Fermi level, and states are counted down to −12 eV, or −17 for Ba 5p and In 5s. A shell may have gaps between its marks, so its centre is a mean and needn't be a level. Weight in a distant band can pull a mark far out, and the centre too.", "Densities of states are of both spins, and are converged to about 5%, except beside narrow peaks and in dips. Those at the Fermi level are averaged over about 0.1 eV, so beside a steep edge they take in its tail.", "The rest of the states lies in shells that aren't named, such as most elements' outer s, or in no orbital, as between the atoms. Most metals' empty p shells aren't projected on, so their neighbours' counts and shares take in part of that weight.", "The empty d shell of Ba is projected on for the shares, and not for the counts.", "The d shell of Ba is wide enough to take in part of the neighbours' states, so its weight at the Fermi level can be too high.", "These states are calculated without spin–orbit coupling, which would split Ba 5p and In 5p.", "The remaining notes are on the crystal's structure and ground state.", "r²SCAN can give a metal moments that are too large, or that the real one lacks, and can choose the wrong order."], "values": {"filled_shells": {"Ba 5p": {"electrons_per_atom": 6.0, "centre_eV": -14.16, "lower_mark_eV": -14.6, "upper_mark_eV": -13.8}, "Ag 4d": {"electrons_per_atom": 9.9, "centre_eV": -5.25, "lower_mark_eV": -5.3, "upper_mark_eV": -5.2}, "In 5s": {"electrons_per_atom": 1.7, "centre_eV": -4.82, "lower_mark_eV": -5.3, "upper_mark_eV": -4.0}, "In 5p": {"electrons_per_atom": 3.1, "centre_eV": -0.64, "lower_mark_eV": -1.3, "upper_mark_eV": -0.2}, "N 2p": {"electrons_per_atom": 4.8, "centre_eV": -1.91, "lower_mark_eV": -2.3, "upper_mark_eV": -1.3}}, "states_at_the_fermi_level_per_eV_per_atom": 0.42, "mean_states_per_eV_per_atom_in_ranges_from_the_fermi_level": {"−1.5 to 0 eV": 0.67, "−0.3 to 0 eV": 0.51, "0 to 0.3 eV": 0.6, "0 to 1.5 eV": 0.91}, "shares_at_the_fermi_level_percent": {"Ba 5d": 48, "In 5p": 40, "N 2p": 1, "In 5s": 1, "the rest": 10}, "states_at_the_fermi_level_per_eV_per_atom_of_its_element": {"Ba 5d": 0.34, "Ag 4d": 0.011, "In 5s": 0.014, "In 5p": 0.85, "N 2p": 0.055}}, "structure": {"cell": {"a": 8.136, "b": 8.531, "c": 14.193, "beta": 124.37}, "sites": [["Ba", "4e", 0.1732, 0.1743, 0.4539], ["Ba", "4e", 0.287, 0.7212, 0.4567], ["Ba", "4e", 0.3611, 0.0182, 0.2742], ["Ag", "2a", 0, 0, 0], ["In", "4e", 0.2286, 0.0687, 0.7515], ["N", "2d", 0.5, 0, 0.5]], "relaxed_in": "r²SCAN", "starting_structure": "a calculated one from the Alexandria database"}, "ground_state": {"method": "r²SCAN", "program": "our DFT code", "energy_above_hull_meV_per_atom": 55, "magnetic_order": "ferromagnetic"}, "notes_on_the_results": {"notes": ["Within 1.5 eV of the Fermi level the density of states, per eV and atom and averaged over about 0.1 eV, is highest (1.51) at +1.10 eV. Within 1.5 eV of the Fermi level it is lowest (0.20) at +0.40 eV."]}, "run_times": {"this_property": ["Our DFT code, r²SCAN single point with density of states, 2 runs (20 atoms, 60 k-points, 384-point k-mesh for the density of states, spin-polarised): 8.8 to 10 min each on 16 vCPUs (Intel Xeon).", "Of these, the runs added for the analysis of the shells (methods run: r²SCAN) used 2.4 vCPU-hours.", "Of these, the runs added for the analysis of the Fermi level (methods run: r²SCAN) used 2.7 vCPU-hours.", "A calculation may also rest on runs that weren't added for it."]}}